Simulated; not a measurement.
{"formula": "SrPbZn2F8", "space_group": "I-4", "property": "band gap", "method": {"name": "HSE06, without phonons or spin–orbit coupling, but for the values that name the coupling", "program": "dft", "known_error": "In our tests on ten halides of Tl or Pb, HSE06 without spin–orbit coupling missed the measured gap by 0.3 eV on average, either way."}, "notes": ["HSE06's band edges were sought on its k-mesh, at points where the ground state's bands lie at or near their edges, and where its own levels pointed to a narrower gap. So a place that symmetry doesn't fix is usually taken from those bands, and is only rough.", "The change that spin–orbit coupling makes to the gap is from HSE06 made self-consistent with it.", "In our tests on five halides of Tl or Pb, HSE06's gap with the coupling was 0.4 to 1.0 eV narrower than the measured one.", "Coordinates of k are in the reciprocal axes of the conventional cell."], "structure": {"cell": {"a": 5.476, "c": 11.723}, "sites": [["Sr", "2a", 0, 0, 0], ["Pb", "2c", 0, 0.5, 0.25], ["Zn", "2b", 0, 0, 0.5], ["Zn", "2d", 0, 0.5, 0.75], ["F", "8g", 0.1615, 0.2499, 0.8368], ["F", "8g", 0.1675, 0.7497, 0.4162]], "relaxed_in": "r²SCAN", "starting_structure": "a calculated one from the Alexandria database"}, "values": {"band_gap_eV": 6.52, "gap_type": "indirect, but nearly direct", "valence_top_at": "near k = (0.33, 0, 1)", "conduction_bottom_at": "zone-boundary point k = (0, 0, 1)", "least_direct_gap_eV": 6.55, "least_direct_gap_at": "zone-boundary point k = (0, 0, 1)", "band_gap_with_spin_orbit_eV": 6.16, "least_direct_gap_with_spin_orbit_eV": 6.19}, "ground_state": {"method": "r²SCAN", "program": "dft", "energy_above_hull_meV_per_atom": 23, "band_gap_eV": 5.44, "band_gap_with_spin_orbit_eV": 5.11, "magnetic_order": "none"}, "run_times": {"this_property": ["HSE06 single point with band energies, 2 runs (12 atoms, bands at 2 k-points): 11 s (3×3×3 k-mesh) and 16 s (32 k-points) on 16 vCPUs (Intel Xeon).", "HSE06 single point with band energies (12 atoms, 32 k-points, bands at 1 k-point): 20 s on 16 vCPUs (Intel Xeon).", "HSE06+SOC single point with band energies (12 atoms, 3×3×3 k-mesh, bands at 2 k-points): 63 s on 16 vCPUs (Intel Xeon).", "Together these used 29 vCPU-minutes."]}}